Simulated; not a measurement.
{"property": "core-level binding energies and their shifts (XPS)", "surface": "Si₀.₅Ge₀.₅(100)-(2×1), with one H on each dimer atom", "species": "acetone (acetone), after a reaction on the surface. It has become C3H7O (with H from the slab, bonded to the surface's Si). Within the slab 1 Si–H bond opened.", "structure_from": "r²SCAN+rVV10 in our DFT code relaxed it, after a search with a learned potential. That search was for the whole adsorbate and met this product on the way, so other products may lie lower, and the barrier to it wasn't calculated. In that functional it lies at -1.78 eV from the clean slab and the free adsorbate.", "series": ["Core levels of the products of the adsorption of aldehydes and ketones on Si₀.₅Ge₀.₅(100)-(2×1), with one H on each dimer atom, changing the groups on the carbonyl", "Core levels of the products of the adsorption of acetone on H-ended (100) faces, changing the semiconductor"], "slab": "The slab was cut from the bulk crystal, with 7 atomic layers and an H-capped back. The lowest 2 layers and their H are held. Here its cell has 28 Si, 28 Ge, 30 H, 3 C and O in all, on 1.22 nm², which makes 0.82 of the added species per nm². The alloy is one random arrangement, with each layer half Ge and every dimer Si–Ge, whereas Ge gathers at a real face.", "definition": "A binding energy is the energy that takes one electron out of that atom's core shell, with the other electrons relaxed and the nuclei held, as in the main line of an X-ray photoelectron spectrum (XPS). It counts from the clean face's vacuum level, with the substrate's own lines held where they are on the clean face, as spectra are aligned in practice. A measured spectrum counts from the sample's Fermi level, and so lies several eV lower, so it's the distances between the lines here, the substrate's included, that compare with one. A shift is this line less the other, so that a positive one is a higher binding energy. Its initial-state part is the change in the depth of the shell's Kohn–Sham level without a hole, and its final-state part is the rest, which is negative where the hole is better screened. Satellites, multiplets and vibrations are left out.", "method": "Plane-wave PAW DFT in VASP 6.6.1, in r²SCAN, HSE06 and PBEsol, all on that one structure, with a cutoff of 450 eV, real-space projectors, Gaussian smearing of 0.05 eV, a shifted 2×2 mesh, and the Coulomb kernel cut off across the vacuum. The PAW files are Si_GW, Ge_d, H, C and O. Each energy is the difference of two self-consistent total energies, with and without the hole (ΔSCF). The hole is spherical and has no spin, and the rest of the core is frozen. The runs have no spin. The electron leaves the slab. Our own classical correction turns the thin slab, with a hole in every cell, into a thick solid with one hole. It treats the hole as a charge in a layered dielectric (after Komsa and Pasquarello, Phys. Rev. Lett. 110, 095505, 2013), whose permittivity is the slab's own answer to a field in r²SCAN. With a hole the bands' fillings are held, with few or no empty bands, so VASP's warnings of too few bands and of their order are expected. The energy is minimised until a step gains under 3 meV, or for at most 16 steps (twice, if those still gain over 30), in PBEsol from the ground state's orbitals, and then in each other functional from the last one's. That aims at the state which grows out of the ground state, though where the hole pulls an empty level down, electrons can drift into it. Ge's 3d shell is in the valence, so a hole in its 3p shell stands in for one in 3d. HSE06 took one point of that mesh, plus r²SCAN's change from there to the whole mesh. Charges are Bader's, from critic2, and count the hole's own. They're only a rough guide to a shift, since a hole makes its atom's basin swell, and the border between two atoms of one element moves easily. So a species' gain of Bader electrons overstates what the hole draws from the slab, most of all where its atom is bonded to the surface. A bond here is a distance within about 0.4 Å of the sum of two covalent radii.", "scale": "The calculation gives only differences, so each functional is made to match one measured line of each element, which no shift depends on: O 1s at 539.9 eV in H2O gas (as given by Ozaki et al., 2016); C 1s at 290.84 eV in CH4 gas (as given by Wang and Chong, 2025); Si 2p3/2 at 107.1 eV in SiH4 gas (our estimate from the 107.3 eV that Ozaki et al., 2016 give for Si 2p, which we take for the doublet's centre); Ge 3d5/2 at 36.85 eV in GeH4 gas (our estimate from the unresolved doublet's 36.9 eV in Perry and Jolly, 1973, on a later calibration).", "known_errors": "Our lab check was on bare and ended faces of Si, Ge, diamond and SiC, small organic molecules on Si and Ge, and bare III–V faces. r²SCAN missed 31 measured shifts between two lines of one element in one sample by 0.12 eV on average, or 25% of their mean size (HSE06 by 0.12 eV and PBEsol by 0.14 eV), and by 0.6 at most, and had the right sign in 24 of the 25 of 0.2 eV or more. It missed 6 distances between lines of unlike elements by 0.17 eV on average, or 0.06% (HSE06 by 0.16 eV and PBEsol by 0.24 eV), and by 0.3 at most. In a change of those from one species or surface to another it missed by 0.23 eV, or 25% of the changes' mean size. That met our own marks. On the molecules by which we chose the PAW files, r²SCAN's shifts differed on average from those of all-electron PySCF, whose whole core relaxes, by 0.03 eV for O (2%; 8 molecules; 0.05 eV in the final-state part alone), 0.05 eV for C (1%; 10 molecules; 0.03 eV in the final-state part alone), 0.18 eV for Si (7%; 6 molecules; 0.11 eV in the final-state part alone) and 0.04 eV for Ge (1%; 5 molecules; 0.10 eV in the final-state part alone). In tests on a few insulators and semiconductors, a line moved by 0.03 eV on average and 0.16 at most with the holes twice as far apart, at the same coverage (21 holes, in PBEsol); by 0.03 eV on average and 0.10 at most with a thicker slab (9 holes, in PBEsol); by 0.01 eV on average and 0.08 at most with a finer k-mesh (15 holes, in PBEsol); by 0.03 eV on average and 0.13 at most with a cutoff of 600 eV and exact projectors (9 holes, in r²SCAN). Between our thin slabs of one compound, the distance of the substrate's own lines from each other varies by up to about 0.4 eV (0.7 in SrTiO₃). No shift of a surface species from a free molecule was checked against measurements, and such a one also has the error of the face's vacuum level. The lines are for this coverage, and include the field of the species in the other cells. In three PBEsol tests outside metals, a quarter of the coverage moved a line by 0.14 to 0.37 eV, or 14 to 27% of the species' change to the vacuum level. A line also depends on its structure: bonds 0.02 Å shorter moved one molecule's Hf 4f by 0.22 eV.", "substrate": {"about": "Its own lines are of a hole on one atom near the clean slab's middle, which is only 4 Å under its outermost atoms, moved by their initial-state shifts to the mean of that element's atoms there.", "binding_energy_eV": {"Si 2p3/2": {"r²SCAN": 103.95, "HSE06": 104.0, "PBEsol": 104.08}, "Ge 3d5/2": {"r²SCAN": 33.63, "HSE06": 33.68, "PBEsol": 33.69}}, "standard_deviation_of_those_atoms'_levels_in_r²SCAN_eV": {"Si": 0.18, "Ge": 0.12}, "electronic_permittivity_in_the_slab's_middle_in_r²SCAN": 12.2, "change_of_the_vacuum_level_from_the_clean_face's_in_r²SCAN_eV": -0.12}, "lines": [{"line": "O 1s", "atom": "O1", "which_is": "O in C3H7O, bonded to C, and to Si of the surface", "atoms_like_it_with_itself": 1, "bond_lengths_ang": {"C": [1.45], "surface Si": [1.65]}, "height_over_the_clean_face's_outermost_heavy_atom_ang": 1.6, "binding_energy_eV": {"r²SCAN": 536.1, "HSE06": 536.03, "PBEsol": 536.17}, "shifts": [{"from": "free acetone's O bonded to C", "eV": {"r²SCAN": -1.68, "HSE06": -1.77, "PBEsol": -1.72}, "initial-state_part_in_r²SCAN_eV": 0.69, "final-state_part_in_r²SCAN_eV": -2.37}], "in_r²SCAN": {"bader_charge_without_and_with_the_hole_e": [-1.39, -0.81], "species'_gain_of_bader_electrons_with_the_hole": 0.22, "correction_for_the_hole's_images_already_included_eV": 2.6}}, {"line": "C 1s", "atom": "C2", "which_is": "C in C3H7O, bonded to H, O and 2 C", "atoms_like_it_with_itself": 1, "bond_lengths_ang": {"H": [1.1], "O": [1.45], "C": [1.51, 1.51]}, "height_over_the_clean_face's_outermost_heavy_atom_ang": 1.9, "binding_energy_eV": {"r²SCAN": 290.92, "HSE06": 290.96, "PBEsol": 290.91}, "shifts": [{"from": "free acetone's C bonded to O and 2 C", "eV": {"r²SCAN": -2.78, "HSE06": -2.88, "PBEsol": -2.79}, "initial-state_part_in_r²SCAN_eV": -0.56, "final-state_part_in_r²SCAN_eV": -2.22}], "in_r²SCAN": {"bader_charge_without_and_with_the_hole_e": [0.5, -0.6], "species'_gain_of_bader_electrons_with_the_hole": 0.17, "correction_for_the_hole's_images_already_included_eV": 2.74}}, {"line": "C 1s", "atom": "C3", "which_is": "C in C3H7O, bonded to 3 H and C", "atoms_like_it_with_itself": 2, "bond_lengths_ang": {"H": [1.09, 1.09, 1.09], "C": [1.51]}, "height_over_the_clean_face's_outermost_heavy_atom_ang": 2.9, "binding_energy_eV": {"r²SCAN": 289.37, "HSE06": 289.37, "PBEsol": 289.36}, "shifts": [{"from": "free acetone's C bonded to 3 H and C", "eV": {"r²SCAN": -1.75, "HSE06": -1.8, "PBEsol": -1.78}, "initial-state_part_in_r²SCAN_eV": -0.23, "final-state_part_in_r²SCAN_eV": -1.52}], "in_r²SCAN": {"bader_charge_without_and_with_the_hole_e": [0.01, -1.1], "species'_gain_of_bader_electrons_with_the_hole": 0.12, "correction_for_the_hole's_images_already_included_eV": 2.95}}, {"line": "Si 2p3/2", "atom": "Si4", "which_is": "surface Si bonded to 3 Ge, and to O of the species", "atoms_like_it_with_itself": 1, "bond_lengths_ang": {"Ge": [2.39, 2.4, 2.44], "species O": [1.65]}, "height_over_the_clean_face's_outermost_heavy_atom_ang": 0.0, "binding_energy_eV": {"r²SCAN": 104.73, "HSE06": 104.78, "PBEsol": 104.78}, "shifts": [{"from": "the substrate's own line", "eV": {"r²SCAN": 0.78, "HSE06": 0.78, "PBEsol": 0.69}, "initial-state_part_in_r²SCAN_eV": 0.46, "final-state_part_in_r²SCAN_eV": 0.32}], "in_r²SCAN": {"bader_charge_without_and_with_the_hole_e": [1.2, 0.47], "correction_for_the_hole's_images_already_included_eV": 2.32}}], "agreement_of_the_functionals": {"shifts_whose_sign_they_agree_on": 4, "shifts_whose_sign_they_disagree_on": 0, "their_mean_span": "0.08 eV, or 4% of the shifts' mean size"}, "clean_face's_top_atoms'_binding_energies_in_r²SCAN_eV": ["Si bonded to H and 3 Ge, 0.0 Å deep: 104.17", "Si bonded to H, Si and 2 Ge, 0.1 Å deep: 104.14", "Si bonded to H, 2 Si and Ge, 0.1 Å deep: 104.13", "Si bonded to Si and 3 Ge, 1.3 Å deep: 103.95"], "structure": {"about": "In Å, with z along the outward normal. The atoms with lines are numbered, and the rest of the species and the slab's nearest atoms follow.", "cell_ang": [[11.067, 0.0, 0.0], [0.0, 11.067, 0.0], [0.0, 0.0, 23.0]], "atoms": ["O1 0.00 0.00 0.00", "C2 0.99 -1.00 0.31", "C3 0.41 -1.94 1.35", "Si4 -0.32 0.41 -1.56", "H 1.21 -1.58 -0.61", "C 2.26 -0.31 0.77", "H 2.04 0.31 1.65", "H 3.02 -1.05 1.05", "H 2.67 0.32 -0.01", "H 1.13 -2.72 1.60", "H -0.50 -2.40 0.97", "H 0.17 -1.38 2.25", "Ge 1.52 1.32 -2.79", "Ge -1.19 -1.42 -2.86", "Ge -2.05 2.14 -1.59", "H -2.67 -2.69 -0.12", "H 3.10 -3.21 -0.13", "H 2.90 2.89 -0.16", "Ge 3.51 -3.51 -1.58", "Ge 2.50 3.22 -1.61", "H -5.11 -0.18 -0.21", "H -2.48 2.51 -0.16"]}, "run_times": ["the ground state of a slab in VASP, in PBEsol and then r²SCAN, with its answer to a field (90 atoms): 888 s on 16 vCPUs (AMD EPYC).", "the ground state of a slab in VASP, in PBEsol and then r²SCAN and then HSE06 (90 atoms): 1,334 s on 16 vCPUs (AMD EPYC).", "a core hole of a slab in VASP, in PBEsol and then r²SCAN, 4 runs (90 atoms): 327 to 660 s each on 16 vCPUs (AMD EPYC, Intel Xeon).", "a core hole of a slab in VASP, in PBEsol and then r²SCAN and then HSE06, 4 runs (90 atoms): 634 to 861 s each on 16 vCPUs (AMD EPYC, Intel Xeon)."]}